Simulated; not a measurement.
{"formula": "Pd(IO3)2", "space_group": "Pbca", "property": "relaxed structure and ground state", "method": {"name": "LDA", "program": "dft", "in_general": "The crystal is relaxed with density functional theory in a plane-wave PAW code, using LDA, the local density approximation, with spin. DFT starts from a learned potential's guess (PET-MAD or PET-OMat) where that lies near the starting structure, and from the starting structure too where the guess goes far. A few collinear magnetic orders are tried wherever a moment survives, and the relaxation keeps the starting symmetry unless such an order lowers it. All this is at 0 K, for perfectly ordered crystals, without zero-point energy, spin–orbit coupling, a Hubbard U or long-range dispersion forces.", "caveats": ["Its PAW files were made for PBE, and in tests two programs' LDA formation energies typically differed by 0.01 eV per atom, and by 0.02 in oxides."]}, "values": {"volume_Å3_per_atom": 13.33, "density_g_per_cm3": 6.31, "formation_energy_eV_per_atom": -0.558, "band_gap_eV": 1.01, "least_direct_gap_eV": 1.16, "magnetic_order": "none"}, "structure": {"cell": {"a": 5.547, "b": 5.789, "c": 14.951}, "sites": [["Pd", "4a", 0, 0, 0], ["I", "8c", 0.0236, 0.0774, 0.3443], ["O", "8c", 0.1328, 0.6655, 0.6044], ["O", "8c", 0.181, -0.0208, 0.4447], ["O", "8c", 0.2401, 0.7356, 0.2818]], "relaxed_in": "LDA", "starting_structure": "a measured one from the Crystallography Open Database", "before_relaxation": {"space_group": "Pbca", "cell": {"a": 5.839, "b": 6.037, "c": 15.071}, "sites": [["Pd", "4a", 0, 0, 0], ["I", "8c", 0.0369, 0.0905, 0.3486], ["O", "8c", 0.1213, 0.6716, 0.6045], ["O", "8c", 0.1838, 0.0044, 0.448], ["O", "8c", 0.2449, 0.7341, 0.2859]]}}, "measured": ["Measured at an unlisted temperature: a = 5.839 Å, b = 6.037 Å and c = 15.071 Å (Sun et al., Inorganic Chemistry, 2010; COD 4316838). The relaxed volume is 9.6% smaller. In the measured cell, the relaxed fractional coordinates put every atom within 0.17 Å of its measured place."], "notes_on_the_results": {"notes": ["Relaxed Pd(IO₃)₂: space group Pbca, 36 atoms in the primitive cell, 13.33 Å³ per atom, 6.31 g/cm³", "Neighbours: Pd has 4 O (2 at 1.96 and 2 at 1.97 Å) [PdO₄ square]. I has 5 O (3 at 1.83 to 1.89 and 2 at 2.50 to 2.56 Å) [IO₃ trigonal pyramid]. O1 has 1 I at 1.89 Å and 1 Pd at 1.97 Å (I–O–Pd 122°). O2 has 1 I at 1.83 Å and 1 Pd at 1.96 Å (I–O–Pd 139°). O3 has 3 I (1 at 1.85, 1 at 2.50 and 1 at 2.56 Å).", "The strongest bonds, judged by their lengths, form layers, and the shortest contact between those is I–O at 2.56 Å.", "Formation energy: −0.558 eV per atom, from fcc Pd (space group Fm-3m), solid I₂ (space group Cmce) and O₂ molecules.", "Magnetism: no moments survive from a start with parallel spins.", "Band gap (LDA): 1.01 eV, indirect, from the zone-boundary point k = (0.5, 0.5, 0.5) to a point near k = (0, 0.22, 0). The least direct gap is 1.16 eV, at a point near k = (0, 0.19, 0). Here k is in the reciprocal axes of the conventional cell."]}, "run_times": {"this_calculation": ["The learned potential PET-MAD, first guess at the structure, which DFT may not use (36 atoms): 17 s on 4 vCPUs (Intel Xeon).", "LDA single point (36 atoms, 18 k-points, spin-polarised): 46 s on 4 vCPUs (AMD EPYC).", "LDA relaxation, 2 runs (36 atoms): 12 s (80 k-points, 2 steps) and 60 s (18 k-points, 11 steps) on 16 vCPUs (AMD EPYC).", "LDA relaxation (36 atoms, 18 k-points, 2 steps): 16 s on 4 vCPUs (AMD EPYC).", "LDA single point with band energies, 2 runs (36 atoms, 18 k-points): 12 s (bands at 50 k-points) and 19 s (bands at 30 k-points) on 16 vCPUs (AMD EPYC).", "LDA single point with band energies (36 atoms, 18 k-points, bands at 10 k-points): 17 s on 4 vCPUs (AMD EPYC).", "Together these used 34 vCPU-minutes."]}}